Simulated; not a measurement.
{"material": "amorphous Zn₅₈Sn₄₂ oxide", "family": "amorphous oxide semiconductors", "design": {"base": "Zn", "second": "Sn", "second_percent": 42, "third": null, "third_percent": 0, "fourth": null, "fourth_percent": 0}, "nominal_atomic_percent": {"O": 58.68, "Sn": 17.36, "Zn": 23.97}, "method": "The learned potential PET-MAD-S 1.6 cooled 6 melts of about 100 atoms (starting temperature 2900 to 3700 K) at 64 to 82 K/ps, with its pressure corrected to DFT's, to 45% of their starting temperature, and then to 300 K in a few ps. r²SCAN+rVV10 then relaxed each glass's atoms and volume at 0 K. Springs kept the hot anions from pairing. So fast a quench leaves more disorder than a real glass has, and the composition may really crystallise or unmix. VASP then calculated the cells in r²SCAN+rVV10 at one k-point, without spin. A cell counts as relaxed if no force is over 0.15 eV/Å. A learned potential proposes how the ions follow a strain or a field, and directions in which it slides are pinned. That can leave one cell's modulus a fifth too high. The moduli are Voigt's averages, an upper bound. Neighbours are counted within 1.32 times the cation's usual distance to its three nearest anions, and their means are over the cations. The mean bond length averages each kind of bond's median. The formation energy is from the elements' crystals and molecules, whose runs had their own cutoff and k-meshes, with no correction. The electrons' responses are plain r²SCAN's. ε∞ is from our DFT code, by perturbation theory on a 3×3×3 mesh, with the cells as VASP had relaxed them. The ions' part of κ is VASP's, with Born charges from a finite field at one k-point. The spectrum is VASP's, of independent electrons on a 3×3×3 mesh, with the empty bands raised by HSE06's shift. Tauc's line is fitted where α is 30,000 to 200,000 per cm, and no gap is given where it ends well below the cells' lowest transitions. The index is at 633 nm, from our DFT code's ε∞, with that spectrum's dispersion.", "check_against_measurements": {"summary": "Against measurements on dense films and bulk glasses of oxides and oxynitrides, this method's mean error, and its root-mean-square error in a change, were: density 1% low and 5% (45 cases); Young's modulus 18% low and 21% (29 cases); index 1% high and 3% (34 cases); dielectric constant κ 3% low and 37% (76 cases); Tauc gap 13% low and 23% (31 cases, and 1 with no value). Over amorphous materials of all sorts, they were 1% high and 2% for 50 bond lengths, and 1% high and 13% for 53 coordination numbers. No formation energy or thermal conductivity was compared. Those cases had ε∞ from VASP's finite field at one k-point, so the index and κ with our DFT code's ε∞ haven't been compared with measurements.", "properties": {"density": {"bar": "met", "least_change_taken_as_resolved": "12%"}, "Young's modulus": {"bar": "missed, with an error in a change of 21% (23% among films), against a bar of 11% and 64% for predicting no change", "least_change_taken_as_resolved": "26%"}, "refractive index": {"bar": "missed, with an error in a change of 4.1% among films, against a bar of 3.5% and 19% for predicting no change", "least_change_taken_as_resolved": "7%"}, "dielectric constant κ": {"bar": "missed, with an error in a change of 37% (45% among films), against a bar of 15% and 90% for predicting no change", "least_change_taken_as_resolved": "57%"}, "mean bond length": {"bar": "missed, with an error in a change of 2.7% among films, against a bar of 2% and 22% for predicting no change", "least_change_taken_as_resolved": "4%"}, "mean coordination number": {"bar": "missed, with an error in a change of 13% (15% among films), against a bar of 10% and 69% for predicting no change", "least_change_taken_as_resolved": "17%"}}}, "density_g_per_cm3": {"mean": 6.216, "standard_error": 0.029, "cells": 6}, "youngs_modulus_gpa": {"mean": 119.208, "standard_error": 1.703, "cells": 6}, "refractive_index": {"mean": 2.145, "standard_error": 0.007, "cells": 4}, "static_dielectric_constant": {"mean": 14.448, "standard_error": 0.494, "cells": 4}, "mean_coordination": {"mean": 5.0, "standard_error": 0.026, "cells": 6}, "mean_bond_length_angstrom": {"mean": 2.035, "standard_error": 0.003, "cells": 6}, "formation_energy_ev_per_atom": {"mean": -1.679, "standard_error": 0.005, "cells": 6}, "reuss_lower_bound_on_youngs_modulus_gpa": 114.62, "neighbours": {"O": {"Sn": {"number": 1.722, "median_distance_angstrom": 2.071}, "Zn": {"number": 1.801, "median_distance_angstrom": 2.0}}, "Sn": {"O": {"number": 5.827, "median_distance_angstrom": 2.071}}, "Zn": {"O": {"number": 4.403, "median_distance_angstrom": 2.0}}}, "notes_on_the_results": {"remarks": ["HSE06's highest filled and lowest empty levels at Γ, which may be a defect's, lie 2.12, 2.34, 2.32, 2.04 eV apart in the cells. It puts the six levels on each side of the gap 1.21 eV further apart, on average, than r²SCAN does.", "No Tauc gap is given, since the fitted line ends below the cells' lowest transitions.", "The cells' own indices are 2.139, 2.149, 2.129, 2.162, and those cells' mean density is 6.246 g/cm³."]}, "run_times": ["r²SCAN response to a field in our DFT code, 4 runs (99 to 102 atoms): 29 to 34 s each on one H100."]}